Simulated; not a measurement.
{"material": "amorphous Hf₂P₂O₉ on GaSb", "family": "amorphous insulators on silicon, germanium and other cubic channels", "design": {"channel": "GaSb", "host": "Hf", "guest": "P", "share": 0.5, "nitrogen": 0}, "what": "one periodic stack of amorphous Hf₂P₂O₉ and GaSb(001), with two interfaces", "formula": "Ga48Hf24O120P24Sb40", "method": "A stack is periodic, with two abrupt interfaces on GaSb(001), and has no native oxide, interlayer, hydrogen or fixed charge. Both of the channel's faces end in Ga. The insulator has just enough extra anions to take the electrons of the faces' cut bonds. The insulator was melted and quenched between the faces by the learned potential PET-MAD, with every mass set to 25 u, under restraints that keep the channel whole, its back bonds free of anions, the anions apart and the film unpolarised. Then r²SCAN relaxed it for up to about eight steps at one k-point, with the channel's inner planes held, and lined up the two sides by the potentials at their atoms. The insulator's edges are medians over 6 cells of the glass alone, which PET-MAD quenched and r²SCAN relaxed. They are from PBE0 with 1/ε∞ of exact exchange, in one snapshot of PET-MAD's zero-point and 300 K vibrations. The channel's edges are HSE06's at r²SCAN's lattice, with the valence edge raised as spin–orbit coupling raises r²SCAN's. The code is our DFT code, but for the channel's lattice and spin–orbit shift and the glass's ε∞, which are VASP's.", "check_against_measurements": {"summary": "This method failed its check, against internal photoemission from one group on 12 channels and photoemission from seven groups on silicon. Between channels, a change in the insulator's conduction edge over the channel's valence edge was 0.68 eV off (root mean square), where 0.5 was allowed and predicting no change gives 0.70. A change of insulator was 0.69 eV off for electrons, against 0.64, and 0.87 for holes, against 0.92. Without silica, both were about twice as far off as predicting no change. Against internal photoemission, the conduction edges of insulators other than silica lay 0.5 eV too low on silicon, on average, and 0.5 eV too high on germanium. Barriers for holes were 0.7 eV too high on average, and Al₂O₃'s and HfO₂'s on silicon 0.9 to 2.3 eV too high. Nine of the alloy channels weren't compared, SiGe among them. The channel's gap, which the barrier for electrons subtracts, is unchecked, as are the density, the permittivity and the bonds.", "properties": {}}, "caveats": ["The potential feels no long-range field, and it sets where the ions near the interface end up, and so the interface's dipole. Melting eight pairs again in r²SCAN moved their mean barriers by up to 0.7 eV, and the standard errors leave that out.", "A stack has a gap if r²SCAN gives it over 0.3 eV at its one k-point. The others are averaged in, and the mean is unsound if they are the majority.", "By our own rule, a cell is partly crystallised if its cations' strongest Bragg peak is over half a perfect crystal's. Glassy ones have 0.15 to 0.4 of it, and some lie between.", "The hybrid's gaps of these glasses can miss those of real films by about 2 eV either way. Silica's is 9.9 eV against a measured 8.9 (Afanas'ev and Stesmans, 2000)."], "this_stack": {"electron_barrier_ev": 3.238, "hole_barrier_ev": 4.561, "r2scan_gap_at_one_k_point_ev": 1.118}, "mean_of_all_stacks": {"electron_barrier_ev": 3.108, "hole_barrier_ev": 4.695, "percent_with_a_gap": 80.0}, "partly_crystallised": false, "strongest_bragg_peak_of_the_cations": 0.218, "mean_atom_of_the_channel_faces": {"bonds_to_insulator_anions": 1.938, "bonds_to_insulator_cations": 0.062, "bonds_along_the_face": 0.0, "share_with_under_four_bonds": 0.125}, "largest_force_left_ev_angstrom": 0.176, "quench_ps": 13.8, "structure_from_learned_potential": {"lattice_angstrom": [[12.272, 0.0, 0.0], [0.0, 12.272, 0.0], [0.0, 0.0, 35.283]], "sites_fractional": [["Ga", 0.9919, 0.9614, 0.4437], ["Ga", 0.2445, 0.2476, 0.4209], ["Ga", 0.0134, 0.5363, 0.4493], ["Ga", 0.2465, 0.717, 0.4435], ["Ga", 0.5467, 0.0192, 0.4435], ["Ga", 0.7211, 0.2085, 0.4212], ["Ga", 0.4917, 0.5034, 0.423], ["Ga", 0.7018, 0.6958, 0.4426], ["Sb", 0.1174, 0.396, 0.3917], ["Sb", 0.3916, 0.1142, 0.394], ["Sb", 0.13, 0.8617, 0.397], ["Sb", 0.3706, 0.6384, 0.3859], ["Sb", 0.6239, 0.3712, 0.3876], ["Sb", 0.8893, 0.1083, 0.3936], ["Sb", 0.6294, 0.8663, 0.3973], ["Sb", 0.869, 0.6192, 0.3986], ["Ga", 0.0044, 0.253, 0.3496], ["Ga", 0.2502, 0.9965, 0.3513], ["Ga", 0.9973, 0.749, 0.3514], ["Ga", 0.2497, 0.5004, 0.3467], ["Ga", 0.4961, 0.2441, 0.3469], ["Ga", 0.7509, 0.9955, 0.3499], ["Ga", 0.5051, 0.7585, 0.3476], ["Ga", 0.7541, 0.5004, 0.3486], ["Sb", 0.125, 0.125, 0.3043], ["Sb", 0.375, 0.375, 0.3043], ["Sb", 0.125, 0.625, 0.3043], ["Sb", 0.375, 0.875, 0.3043], ["Sb", 0.625, 0.125, 0.3043], ["Sb", 0.875, 0.375, 0.3043], ["Sb", 0.625, 0.625, 0.3043], ["Sb", 0.875, 0.875, 0.3043], ["Ga", 0.0, 0.0, 0.2609], ["Ga", 0.25, 0.25, 0.2609], ["Ga", 0.0, 0.5, 0.2609], ["Ga", 0.25, 0.75, 0.2609], ["Ga", 0.5, 0.0, 0.2609], ["Ga", 0.75, 0.25, 0.2609], ["Ga", 0.5, 0.5, 0.2609], ["Ga", 0.75, 0.75, 0.2609], ["Sb", 0.125, 0.375, 0.2174], ["Sb", 0.375, 0.125, 0.2174], ["Sb", 0.125, 0.875, 0.2174], ["Sb", 0.375, 0.625, 0.2174], ["Sb", 0.625, 0.375, 0.2174], ["Sb", 0.875, 0.125, 0.2174], ["Sb", 0.625, 0.875, 0.2174], ["Sb", 0.875, 0.625, 0.2174], ["Ga", 0.0, 0.25, 0.1739], ["Ga", 0.25, 0.0, 0.1739], ["Ga", 0.0, 0.75, 0.1739], ["Ga", 0.25, 0.5, 0.1739], ["Ga", 0.5, 0.25, 0.1739], ["Ga", 0.75, 0.0, 0.1739], ["Ga", 0.5, 0.75, 0.1739], ["Ga", 0.75, 0.5, 0.1739], ["Sb", 0.125, 0.125, 0.1304], ["Sb", 0.375, 0.375, 0.1304], ["Sb", 0.125, 0.625, 0.1304], ["Sb", 0.375, 0.875, 0.1304], ["Sb", 0.625, 0.125, 0.1304], ["Sb", 0.875, 0.375, 0.1304], ["Sb", 0.625, 0.625, 0.1304], ["Sb", 0.875, 0.875, 0.1304], ["Ga", 0.0023, 0.0042, 0.0868], ["Ga", 0.2483, 0.248, 0.085], ["Ga", 0.0113, 0.4937, 0.087], ["Ga", 0.2515, 0.7461, 0.0875], ["Ga", 0.5042, 0.0013, 0.0865], ["Ga", 0.7558, 0.2442, 0.0867], ["Ga", 0.4981, 0.5026, 0.0868], ["Ga", 0.7413, 0.7572, 0.0869], ["Sb", 0.1128, 0.3572, 0.0405], ["Sb", 0.3805, 0.126, 0.0399], ["Sb", 0.1339, 0.8782, 0.0449], ["Sb", 0.3616, 0.6132, 0.0427], ["Sb", 0.6215, 0.3689, 0.046], ["Sb", 0.8891, 0.1339, 0.0415], ["Sb", 0.6061, 0.8654, 0.043], ["Sb", 0.8756, 0.6226, 0.0486], ["Ga", 0.9622, 0.2709, 0.9825], ["Ga", 0.2826, 0.9676, 0.9986], ["Ga", 0.9777, 0.7738, 0.0097], ["Ga", 0.2604, 0.4535, 0.9981], ["Ga", 0.4785, 0.2846, 0.9972], ["Ga", 0.7461, 0.9981, 0.012], ["Ga", 0.4505, 0.7317, 0.9903], ["Ga", 0.7661, 0.4778, 0.0086], ["O", 0.3613, 0.609, 0.8746], ["O", 0.2068, 0.0116, 0.5006], ["O", 0.4022, 0.4069, 0.9776], ["O", 0.1024, 0.8426, 0.6122], ["O", 0.4985, 0.1641, 0.8814], ["O", 0.0006, 0.8102, 0.8731], ["Hf", 0.9815, 0.0998, 0.9], ["O", 0.6806, 0.7163, 0.8713], ["O", 0.9538, 0.2847, 0.543], ["P", 0.985, 0.7608, 0.4973], ["P", 0.6699, 0.4308, 0.5613], ["Hf", 0.0819, 0.3665, 0.5228], ["O", 0.8218, 0.7238, 0.7993], ["O", 0.9396, 0.6027, 0.8496], ["O", 0.8527, 0.8863, 0.9916], ["O", 0.2871, 0.429, 0.8781], ["O", 0.0783, 0.5273, 0.6165], ["Hf", 0.6259, 0.4162, 0.8655], ["P", 0.339, 0.5058, 0.8468], ["O", 0.2847, 0.5239, 0.609], ["Hf", 0.2441, 0.0844, 0.9129], ["Hf", 0.6265, 0.1286, 0.8428], ["O", 0.0342, 0.7076, 0.6565], ["Hf", 0.6741, 0.6729, 0.9306], ["O", 0.4397, 0.6472, 0.6227], ["O", 0.5386, 0.9707, 0.8392], ["O", 0.6799, 0.3071, 0.5653], ["O", 0.3633, 0.8555, 0.9731], ["Hf", 0.9254, 0.5458, 0.5833], ["O", 0.753, 0.0576, 0.8137], ["O", 0.1715, 0.3828, 0.6466], ["P", 0.1785, 0.45, 0.6098], ["O", 0.3787, 0.6523, 0.9476], ["Hf", 0.1471, 0.9663, 0.7039], ["O", 0.6639, 0.9995, 0.6094], ["O", 0.8219, 0.4388, 0.867], ["P", 0.1187, 0.9729, 0.6097], ["O", 0.1551, 0.8659, 0.8297], ["O", 0.9247, 0.0672, 0.8501], ["O", 0.1963, 0.9823, 0.5773], ["O", 0.6338, 0.2866, 0.8354], ["Hf", 0.5475, 0.6247, 0.5085], ["O", 0.569, 0.5579, 0.9049], ["O", 0.6355, 0.1339, 0.4514], ["P", 0.5415, 0.7619, 0.7713], ["O", 0.2047, 0.0418, 0.9624], ["O", 0.6294, 0.8053, 0.6169], ["O", 0.2448, 0.4131, 0.5031], ["O", 0.0512, 0.7739, 0.7755], ["O", 0.1616, 0.7838, 0.7021], ["O", 0.9968, 0.2917, 0.6953], ["O", 0.8349, 0.0199, 0.6672], ["O", 0.5838, 0.5931, 0.4516], ["O", 0.2297, 0.5679, 0.4582], ["P", 0.9236, 0.4794, 0.8424], ["O", 0.6559, 0.5425, 0.826], ["O", 0.0692, 0.8177, 0.5223], ["O", 0.6227, 0.4811, 0.598], ["O", 0.4653, 0.48, 0.8413], ["O", 0.8939, 0.202, 0.9336], ["O", 0.9852, 0.7851, 0.9564], ["O", 0.2598, 0.7994, 0.775], ["Hf", 0.7549, 0.7558, 0.5479], ["O", 0.9147, 0.9382, 0.7959], ["O", 0.4912, 0.7809, 0.503], ["O", 0.6091, 0.4727, 0.5266], ["O", 0.7245, 0.5457, 0.9642], ["P", 0.1411, 0.8514, 0.7861], ["O", 0.708, 0.0923, 0.975], ["O", 0.3841, 0.4275, 0.4515], ["O", 0.6253, 0.688, 0.7561], ["O", 0.2487, 0.6869, 0.6496], ["O", 0.4411, 0.7864, 0.7422], ["O", 0.3914, 0.5637, 0.5033], ["Hf", 0.0173, 0.4312, 0.6656], ["O", 0.0426, 0.6732, 0.4723], ["P", 0.5762, 0.9138, 0.6029], ["Hf", 0.8448, 0.7335, 0.866], ["O", 0.9867, 0.7002, 0.5884], ["O", 0.8276, 0.6228, 0.9104], ["O", 0.8129, 0.8955, 0.5624], ["Hf", 0.2289, 0.8732, 0.5304], ["O", 0.0135, 0.5059, 0.5424], ["O", 0.2686, 0.7913, 0.4857], ["O", 0.1031, 0.1207, 0.7104], ["O", 0.312, 0.9348, 0.7214], ["O", 0.3976, 0.9422, 0.7865], ["O", 0.3852, 0.9166, 0.5406], ["P", 0.1468, 0.6831, 0.6774], ["O", 0.1968, 0.7881, 0.893], ["O", 0.6002, 0.6745, 0.5593], ["O", 0.9024, 0.8426, 0.6326], ["O", 0.547, 0.0894, 0.784], ["O", 0.2266, 0.4699, 0.945], ["Hf", 0.6247, 0.6412, 0.6152], ["O", 0.0903, 0.291, 0.9574], ["O", 0.1727, 0.1397, 0.4468], ["O", 0.7514, 0.5226, 0.7303], ["Hf", 0.3511, 0.8075, 0.9162], ["O", 0.7948, 0.4604, 0.5587], ["O", 0.1747, 0.3822, 0.5749], ["P", 0.3491, 0.8688, 0.7541], ["P", 0.1125, 0.8574, 0.8731], ["O", 0.9927, 0.461, 0.9253], ["O", 0.8321, 0.1463, 0.5985], ["O", 0.4842, 0.7774, 0.8899], ["Hf", 0.8315, 0.991, 0.6078], ["O", 0.3437, 0.2178, 0.9227], ["Hf", 0.8916, 0.8163, 0.7574], ["P", 0.32, 0.6509, 0.6121], ["O", 0.0219, 0.4115, 0.8528], ["O", 0.8959, 0.7054, 0.5209], ["O", 0.9822, 0.9295, 0.7101], ["O", 0.7161, 0.1158, 0.889], ["O", 0.0238, 0.2379, 0.7645], ["Hf", 0.5303, 0.6543, 0.8577], ["O", 0.7989, 0.8182, 0.9256], ["O", 0.0085, 0.0234, 0.6055], ["O", 0.877, 0.4765, 0.801], ["P", 0.876, 0.0044, 0.7063], ["O", 0.022, 0.4103, 0.4729], ["Hf", 0.3805, 0.5014, 0.9257], ["P", 0.5212, 0.9774, 0.7974], ["O", 0.4818, 0.361, 0.9024], ["P", 0.4929, 0.8922, 0.5221], ["P", 0.1348, 0.1068, 0.4875], ["O", 0.5235, 0.9802, 0.4933], ["Hf", 0.1167, 0.3762, 0.9112], ["O", 0.2771, 0.5263, 0.8123], ["O", 0.8078, 0.897, 0.8535], ["O", 0.7999, 0.938, 0.7321], ["O", 0.895, 0.5356, 0.6805], ["O", 0.535, 0.221, 0.9494], ["O", 0.018, 0.0606, 0.4821], ["P", 0.7974, 0.5951, 0.698], ["O", 0.7825, 0.6505, 0.5917], ["O", 0.6959, 0.7129, 0.4945], ["P", 0.4636, 0.2398, 0.9129], ["O", 0.1163, 0.1899, 0.8938], ["O", 0.3389, 0.9632, 0.9011], ["O", 0.4645, 0.933, 0.615], ["O", 0.5839, 0.893, 0.5545], ["O", 0.1397, 0.2045, 0.513], ["P", 0.0127, 0.1996, 0.7258], ["Hf", 0.8337, 0.465, 0.9263], ["O", 0.9282, 0.8452, 0.4705], ["P", 0.9974, 0.776, 0.621], ["O", 0.5883, 0.8826, 0.7758], ["O", 0.5851, 0.74, 0.9692], ["O", 0.8494, 0.3756, 0.9795], ["O", 0.7107, 0.6218, 0.6686], ["O", 0.1146, 0.9769, 0.8872], ["Hf", 0.7262, 0.1972, 0.9348], ["Hf", 0.8458, 0.2909, 0.5808], ["O", 0.8429, 0.6979, 0.7199], ["O", 0.9321, 0.974, 0.933], ["O", 0.4861, 0.7282, 0.8072], ["O", 0.7028, 0.356, 0.9148], ["Hf", 0.7566, 0.5789, 0.7841], ["O", 0.1697, 0.9953, 0.6492], ["O", 0.1268, 0.5711, 0.6931], ["P", 0.8905, 0.8668, 0.9495], ["O", 0.2835, 0.7172, 0.5794], ["P", 0.8475, 0.9884, 0.8281], ["P", 0.3109, 0.4925, 0.4803], ["O", 0.9186, 0.3993, 0.6195], ["O", 0.9038, 0.1195, 0.7234], ["O", 0.1395, 0.9583, 0.7659]]}, "structure_after_r2scan": {"lattice_angstrom": [[12.272, 0.0, 0.0], [0.0, 12.272, 0.0], [0.0, 0.0, 35.283]], "sites_fractional": [["Ga", 0.9817, 0.9638, 0.4378], ["Ga", 0.2426, 0.2565, 0.4178], ["Ga", 0.0106, 0.5352, 0.4448], ["Ga", 0.2419, 0.7181, 0.4387], ["Ga", 0.5378, 0.0179, 0.4432], ["Ga", 0.7172, 0.2068, 0.4226], ["Ga", 0.4857, 0.4983, 0.4212], ["Ga", 0.6931, 0.694, 0.4402], ["Sb", 0.1163, 0.4023, 0.3891], ["Sb", 0.3861, 0.1155, 0.3944], ["Sb", 0.1256, 0.8616, 0.3946], ["Sb", 0.3721, 0.6386, 0.3842], ["Sb", 0.6224, 0.3683, 0.3879], ["Sb", 0.8832, 0.1116, 0.3919], ["Sb", 0.6253, 0.8676, 0.3975], ["Sb", 0.861, 0.6186, 0.3975], ["Ga", 0.0038, 0.254, 0.3489], ["Ga", 0.2481, 0.9957, 0.3505], ["Ga", 0.9927, 0.7464, 0.3506], ["Ga", 0.2518, 0.503, 0.345], ["Ga", 0.4948, 0.2423, 0.3468], ["Ga", 0.7478, 0.994, 0.3493], ["Ga", 0.5068, 0.76, 0.3467], ["Ga", 0.7514, 0.4983, 0.348], ["Sb", 0.125, 0.125, 0.3043], ["Sb", 0.375, 0.375, 0.3043], ["Sb", 0.125, 0.625, 0.3043], ["Sb", 0.375, 0.875, 0.3043], ["Sb", 0.625, 0.125, 0.3043], ["Sb", 0.875, 0.375, 0.3043], ["Sb", 0.625, 0.625, 0.3043], ["Sb", 0.875, 0.875, 0.3043], ["Ga", 0.0, 0.0, 0.2609], ["Ga", 0.25, 0.25, 0.2609], ["Ga", 0.0, 0.5, 0.2609], ["Ga", 0.25, 0.75, 0.2609], ["Ga", 0.5, 0.0, 0.2609], ["Ga", 0.75, 0.25, 0.2609], ["Ga", 0.5, 0.5, 0.2609], ["Ga", 0.75, 0.75, 0.2609], ["Sb", 0.125, 0.375, 0.2174], ["Sb", 0.375, 0.125, 0.2174], ["Sb", 0.125, 0.875, 0.2174], ["Sb", 0.375, 0.625, 0.2174], ["Sb", 0.625, 0.375, 0.2174], ["Sb", 0.875, 0.125, 0.2174], ["Sb", 0.625, 0.875, 0.2174], ["Sb", 0.875, 0.625, 0.2174], ["Ga", 0.0, 0.25, 0.1739], ["Ga", 0.25, 0.0, 0.1739], ["Ga", 0.0, 0.75, 0.1739], ["Ga", 0.25, 0.5, 0.1739], ["Ga", 0.5, 0.25, 0.1739], ["Ga", 0.75, 0.0, 0.1739], ["Ga", 0.5, 0.75, 0.1739], ["Ga", 0.75, 0.5, 0.1739], ["Sb", 0.125, 0.125, 0.1304], ["Sb", 0.375, 0.375, 0.1304], ["Sb", 0.125, 0.625, 0.1304], ["Sb", 0.375, 0.875, 0.1304], ["Sb", 0.625, 0.125, 0.1304], ["Sb", 0.875, 0.375, 0.1304], ["Sb", 0.625, 0.625, 0.1304], ["Sb", 0.875, 0.875, 0.1304], ["Ga", 0.003, 0.004, 0.0868], ["Ga", 0.2523, 0.2426, 0.0855], ["Ga", 0.0034, 0.503, 0.0879], ["Ga", 0.2502, 0.746, 0.0874], ["Ga", 0.5037, 0.0019, 0.086], ["Ga", 0.7544, 0.2443, 0.087], ["Ga", 0.5013, 0.4992, 0.0865], ["Ga", 0.7388, 0.7599, 0.0866], ["Sb", 0.1217, 0.3711, 0.0448], ["Sb", 0.3798, 0.1229, 0.0375], ["Sb", 0.1333, 0.8778, 0.0435], ["Sb", 0.367, 0.6153, 0.043], ["Sb", 0.6236, 0.3658, 0.0433], ["Sb", 0.8862, 0.1326, 0.0422], ["Sb", 0.6043, 0.8672, 0.0411], ["Sb", 0.8709, 0.6267, 0.046], ["Ga", 0.9767, 0.2901, 0.9967], ["Ga", 0.2823, 0.9619, 0.9962], ["Ga", 0.9752, 0.7778, 0.0079], ["Ga", 0.2713, 0.4578, 0.0004], ["Ga", 0.4808, 0.279, 0.9944], ["Ga", 0.7443, 0.0015, 0.0105], ["Ga", 0.4513, 0.7311, 0.9888], ["Ga", 0.7688, 0.4765, 0.0063], ["O", 0.3479, 0.6231, 0.8779], ["O", 0.2101, 0.0281, 0.4888], ["O", 0.4084, 0.4052, 0.9768], ["O", 0.0943, 0.834, 0.6008], ["O", 0.4708, 0.1621, 0.8766], ["O", 0.9927, 0.8044, 0.8691], ["Hf", 0.9724, 0.0998, 0.8964], ["O", 0.6758, 0.7047, 0.8697], ["O", 0.9433, 0.2803, 0.5402], ["P", 0.9771, 0.7639, 0.4903], ["P", 0.6595, 0.4233, 0.558], ["Hf", 0.0705, 0.3664, 0.5202], ["O", 0.8002, 0.7201, 0.7973], ["O", 0.9215, 0.5951, 0.8417], ["O", 0.8473, 0.8882, 0.9895], ["O", 0.2734, 0.4413, 0.8792], ["O", 0.067, 0.5102, 0.6161], ["Hf", 0.6262, 0.4143, 0.8651], ["P", 0.3154, 0.5258, 0.8482], ["O", 0.2755, 0.491, 0.6174], ["Hf", 0.2401, 0.0738, 0.9096], ["Hf", 0.6054, 0.1254, 0.8406], ["O", 0.0367, 0.6966, 0.6485], ["Hf", 0.6734, 0.6635, 0.9288], ["O", 0.4356, 0.6139, 0.6267], ["O", 0.5129, 0.9705, 0.8341], ["O", 0.6685, 0.2992, 0.5607], ["O", 0.36, 0.8492, 0.9702], ["Hf", 0.914, 0.5328, 0.5831], ["O", 0.7351, 0.052, 0.8133], ["O", 0.1454, 0.3538, 0.6449], ["P", 0.1643, 0.4283, 0.6105], ["O", 0.3768, 0.6455, 0.9488], ["Hf", 0.1296, 0.9502, 0.6986], ["O", 0.6544, 0.9827, 0.6097], ["O", 0.8046, 0.4364, 0.8629], ["P", 0.1066, 0.965, 0.6034], ["O", 0.1429, 0.869, 0.8261], ["O", 0.9127, 0.0593, 0.8471], ["O", 0.1806, 0.9874, 0.5707], ["O", 0.6193, 0.284, 0.8354], ["Hf", 0.5389, 0.621, 0.5063], ["O", 0.5607, 0.5516, 0.9029], ["O", 0.6285, 0.1305, 0.4509], ["P", 0.5239, 0.7628, 0.7691], ["O", 0.2067, 0.0367, 0.9597], ["O", 0.599, 0.7932, 0.6172], ["O", 0.2317, 0.416, 0.4999], ["O", 0.035, 0.7675, 0.7748], ["O", 0.1426, 0.7685, 0.7003], ["O", 0.9736, 0.2766, 0.694], ["O", 0.8226, 0.0074, 0.6639], ["O", 0.5756, 0.5911, 0.4495], ["O", 0.2223, 0.57, 0.4547], ["P", 0.9025, 0.4719, 0.8339], ["O", 0.6367, 0.54, 0.8233], ["O", 0.0594, 0.8275, 0.5144], ["O", 0.612, 0.4718, 0.5946], ["O", 0.4377, 0.4988, 0.8384], ["O", 0.8753, 0.2051, 0.9193], ["O", 0.9819, 0.7896, 0.9545], ["O", 0.2438, 0.7949, 0.772], ["Hf", 0.7524, 0.7433, 0.5447], ["O", 0.8927, 0.9324, 0.7928], ["O", 0.4797, 0.7763, 0.5026], ["O", 0.601, 0.4673, 0.5231], ["O", 0.7285, 0.5369, 0.9607], ["P", 0.1252, 0.8468, 0.7833], ["O", 0.7069, 0.0979, 0.9738], ["O", 0.3715, 0.4246, 0.4481], ["O", 0.6051, 0.6882, 0.7527], ["O", 0.2478, 0.6637, 0.6537], ["O", 0.4225, 0.7792, 0.7403], ["O", 0.3835, 0.561, 0.4995], ["Hf", 0.9979, 0.4151, 0.6649], ["O", 0.038, 0.6759, 0.4668], ["P", 0.5588, 0.9061, 0.6025], ["Hf", 0.8383, 0.7246, 0.863], ["O", 0.976, 0.6879, 0.5826], ["O", 0.83, 0.6135, 0.9074], ["O", 0.8, 0.8854, 0.5597], ["Hf", 0.2146, 0.8939, 0.5197], ["O", 0.0013, 0.5019, 0.5415], ["O", 0.2624, 0.8002, 0.4795], ["O", 0.0821, 0.1038, 0.7026], ["O", 0.2935, 0.9219, 0.7156], ["O", 0.3788, 0.9455, 0.7796], ["O", 0.3687, 0.9126, 0.5383], ["P", 0.1355, 0.6672, 0.6756], ["O", 0.1892, 0.7814, 0.8886], ["O", 0.595, 0.6679, 0.5572], ["O", 0.9019, 0.8328, 0.6282], ["O", 0.5313, 0.0905, 0.7789], ["O", 0.2274, 0.4592, 0.9486], ["Hf", 0.6128, 0.6312, 0.6131], ["O", 0.0803, 0.2745, 0.9602], ["O", 0.1457, 0.1564, 0.4385], ["O", 0.7201, 0.5099, 0.7265], ["Hf", 0.3452, 0.7938, 0.9134], ["O", 0.785, 0.4519, 0.5561], ["O", 0.1647, 0.3729, 0.5731], ["P", 0.3307, 0.8637, 0.75], ["P", 0.1045, 0.8524, 0.8701], ["O", 0.9977, 0.441, 0.9167], ["O", 0.8182, 0.1339, 0.5928], ["O", 0.4853, 0.775, 0.8906], ["Hf", 0.8206, 0.9806, 0.6047], ["O", 0.327, 0.2217, 0.9206], ["Hf", 0.875, 0.8063, 0.7566], ["P", 0.3155, 0.6172, 0.6163], ["O", 0.9965, 0.3995, 0.8389], ["O", 0.8901, 0.7077, 0.5143], ["O", 0.9658, 0.914, 0.7068], ["O", 0.6839, 0.1034, 0.8874], ["O", 0.0209, 0.2133, 0.7609], ["Hf", 0.5211, 0.6516, 0.8565], ["O", 0.7932, 0.81, 0.9249], ["O", 0.9958, 0.0155, 0.6018], ["O", 0.8436, 0.4721, 0.7943], ["P", 0.8602, 0.9888, 0.7033], ["O", 0.0093, 0.413, 0.4713], ["Hf", 0.3783, 0.4976, 0.9254], ["P", 0.5019, 0.9798, 0.7921], ["O", 0.4714, 0.3584, 0.8988], ["P", 0.4791, 0.8878, 0.5213], ["P", 0.1234, 0.1159, 0.4793], ["O", 0.5131, 0.9751, 0.4928], ["Hf", 0.126, 0.3543, 0.9163], ["O", 0.2432, 0.5554, 0.8172], ["O", 0.7951, 0.89, 0.8521], ["O", 0.7823, 0.9221, 0.728], ["O", 0.8759, 0.5209, 0.68], ["O", 0.5226, 0.2141, 0.9445], ["O", 0.0124, 0.057, 0.4782], ["P", 0.7775, 0.5814, 0.6966], ["O", 0.7743, 0.6412, 0.5901], ["O", 0.6859, 0.7084, 0.4923], ["P", 0.4474, 0.2382, 0.9093], ["O", 0.1132, 0.1852, 0.8931], ["O", 0.3313, 0.9507, 0.8983], ["O", 0.4497, 0.9379, 0.6144], ["O", 0.5658, 0.8887, 0.5547], ["O", 0.1292, 0.2084, 0.5068], ["P", 0.9974, 0.1807, 0.7222], ["Hf", 0.8394, 0.4541, 0.9229], ["O", 0.9177, 0.8445, 0.463], ["P", 0.9943, 0.7658, 0.6142], ["O", 0.5691, 0.8843, 0.771], ["O", 0.5861, 0.7272, 0.968], ["O", 0.8636, 0.3812, 0.979], ["O", 0.6989, 0.6166, 0.6657], ["O", 0.1075, 0.9708, 0.8851], ["Hf", 0.7161, 0.1917, 0.9304], ["Hf", 0.8332, 0.2805, 0.5772], ["O", 0.8237, 0.6786, 0.7215], ["O", 0.9182, 0.9738, 0.9291], ["O", 0.4759, 0.7336, 0.8067], ["O", 0.6975, 0.3537, 0.9144], ["Hf", 0.7296, 0.578, 0.7794], ["O", 0.1564, 0.975, 0.6437], ["O", 0.104, 0.5576, 0.6911], ["P", 0.8831, 0.8662, 0.9474], ["O", 0.2792, 0.6745, 0.5823], ["P", 0.8308, 0.9825, 0.8267], ["P", 0.3006, 0.4927, 0.477], ["O", 0.9027, 0.3844, 0.6182], ["O", 0.8871, 0.1028, 0.7214], ["O", 0.122, 0.9498, 0.7608]]}, "definitions": "The barrier for holes is the channel's valence edge less the insulator's, and that for electrons is the insulator's conduction edge less the channel's. By our own rule, the glass's valence edge passes over one filled level for every 20 anions, which in oxides usually puts it 0.2 to 0.7 eV under the highest, and with nitrogen can put it further. Its conduction edge passes over up to as many empty levels that are spread over fewer than ten atoms.", "run_times": ["r²SCAN and HSE06 on the channel's crystal in our DFT code (8 atoms): 64 s on 16 vCPUs (AMD EPYC).", "melt, quench and vibrations of the glass with PET-MAD, 6 runs (104 atoms): 1,494 to 1,848 s each on 4 vCPUs (AMD EPYC).", "r²SCAN relaxation of the glass in our DFT code, 6 runs (104 atoms): 165 to 645 s each on 16 vCPUs (AMD EPYC, Intel Xeon).", "levels of the glass in our DFT code, once with HSE06 and twice with dielectric-dependent PBE0, 6 runs (104 atoms): 415 to 674 s each on 16 vCPUs (AMD EPYC, Intel Xeon).", "melt and quench of the insulator on the channel with PET-MAD, 10 runs (256 atoms): 584 to 1,584 s each on 16 vCPUs (AMD EPYC, Intel Xeon).", "r²SCAN relaxation of the stack in our DFT code, 10 runs (256 atoms): 396 to 1,062 s each on 16 vCPUs (AMD EPYC, Intel Xeon)."]}